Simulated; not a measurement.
{"formula": "C3H4KN3OS3", "space_group": "P-1", "property": "electric field gradients and quadrupole couplings", "method": {"name": "r²SCAN+rVV10", "program": "dft", "known_error": "In our tests on 74 crystals, 83 quadrupole couplings of various elements lay typically 10% from the measured ones, and within 25% four times in five, though small ones can be far off."}, "notes": ["The gradients are for atoms at rest. Vzz is the tensor's principal value of largest size. A coupling is the size of eQVzz/h, for the isotope's tabulated quadrupole moment Q (Stone, IAEA, INDC(NDS)-0833, 2021). A site's number counts its element's sites in the structure's order.", "Our tests had no ²H, and no ¹⁴N in a molecule. Where water or a CH₃, NH₃ or NH₄ group turns, a measured coupling is an average, and can be far smaller.", "The remaining notes are on the crystal's structure and ground state.", "The gap in r²SCAN+rVV10 is typically 20 to 30% too narrow, by our tests."], "caution": "Some of these results are doubtful; see the notes after them.", "values": {"sites": {"K1": {"Vzz_1e21_V_per_m2": -2.72, "asymmetry": 0.18, "isotope": "39K", "quadrupole_coupling_size_MHz": 3.96, "highest_NQR_line_MHz": 1.99}, "K2": {"Vzz_1e21_V_per_m2": 1.12, "asymmetry": 0.56, "isotope": "39K", "quadrupole_coupling_size_MHz": 1.64, "highest_NQR_line_MHz": 0.862}, "C1": {"Vzz_1e21_V_per_m2": 2.8, "asymmetry": 0.89}, "C2": {"Vzz_1e21_V_per_m2": 2.56, "asymmetry": 0.76}, "C3": {"Vzz_1e21_V_per_m2": -2.61, "asymmetry": 0.97}, "C4": {"Vzz_1e21_V_per_m2": 2.78, "asymmetry": 0.9}, "C5": {"Vzz_1e21_V_per_m2": 2.68, "asymmetry": 0.69}, "C6": {"Vzz_1e21_V_per_m2": -2.62, "asymmetry": 0.93}, "O1": {"Vzz_1e21_V_per_m2": -14.7, "asymmetry": 0.81, "isotope": "17O", "quadrupole_coupling_size_MHz": 9.09, "highest_NQR_line_MHz": 2.48}, "O2": {"Vzz_1e21_V_per_m2": -13.2, "asymmetry": 0.9, "isotope": "17O", "quadrupole_coupling_size_MHz": 8.19, "highest_NQR_line_MHz": 2.2}, "N1": {"Vzz_1e21_V_per_m2": -5.43, "asymmetry": 0.61, "Vzz_axis": "at 88° to the line to its nearest atom, an H", "isotope": "14N", "quadrupole_coupling_size_MHz": 2.68, "highest_NQR_line_MHz": 2.42}, "N2": {"Vzz_1e21_V_per_m2": -7.24, "asymmetry": 0.56, "Vzz_axis": "at 59° to its shortest bond (to C)", "isotope": "14N", "quadrupole_coupling_size_MHz": 3.58, "highest_NQR_line_MHz": 3.18}, "N3": {"Vzz_1e21_V_per_m2": -5.36, "asymmetry": 0.64, "Vzz_axis": "at 89° to the line to its nearest atom, an H", "isotope": "14N", "quadrupole_coupling_size_MHz": 2.65, "highest_NQR_line_MHz": 2.41}, "N4": {"Vzz_1e21_V_per_m2": -5.31, "asymmetry": 0.65, "Vzz_axis": "at 90° to the line to its nearest atom, an H", "isotope": "14N", "quadrupole_coupling_size_MHz": 2.62, "highest_NQR_line_MHz": 2.39}, "N5": {"Vzz_1e21_V_per_m2": -7.4, "asymmetry": 0.53, "Vzz_axis": "at 59° to its shortest bond (to C)", "isotope": "14N", "quadrupole_coupling_size_MHz": 3.66, "highest_NQR_line_MHz": 3.22}, "N6": {"Vzz_1e21_V_per_m2": -5.37, "asymmetry": 0.6, "Vzz_axis": "at 88° to the line to its nearest atom, an H", "isotope": "14N", "quadrupole_coupling_size_MHz": 2.65, "highest_NQR_line_MHz": 2.39}, "H1": {"Vzz_1e21_V_per_m2": 2.66, "asymmetry": 0.19, "isotope": "2H", "quadrupole_coupling_size_MHz": 0.184, "highest_NQR_line_MHz": 0.147}, "H2": {"Vzz_1e21_V_per_m2": 4.16, "asymmetry": 0.11, "isotope": "2H", "quadrupole_coupling_size_MHz": 0.287, "highest_NQR_line_MHz": 0.223}, "H3": {"Vzz_1e21_V_per_m2": 3.81, "asymmetry": 0.12, "isotope": "2H", "quadrupole_coupling_size_MHz": 0.264, "highest_NQR_line_MHz": 0.205}, "H4": {"Vzz_1e21_V_per_m2": 2.72, "asymmetry": 0.19, "isotope": "2H", "quadrupole_coupling_size_MHz": 0.188, "highest_NQR_line_MHz": 0.15}, "H5": {"Vzz_1e21_V_per_m2": 2.69, "asymmetry": 0.2, "isotope": "2H", "quadrupole_coupling_size_MHz": 0.186, "highest_NQR_line_MHz": 0.149}, "H6": {"Vzz_1e21_V_per_m2": 3.88, "asymmetry": 0.09, "isotope": "2H", "quadrupole_coupling_size_MHz": 0.268, "highest_NQR_line_MHz": 0.207}, "H7": {"Vzz_1e21_V_per_m2": 2.8, "asymmetry": 0.19, "isotope": "2H", "quadrupole_coupling_size_MHz": 0.193, "highest_NQR_line_MHz": 0.154}, "H8": {"Vzz_1e21_V_per_m2": 3.45, "asymmetry": 0.1, "isotope": "2H", "quadrupole_coupling_size_MHz": 0.239, "highest_NQR_line_MHz": 0.185}, "S1": {"Vzz_1e21_V_per_m2": 19.5, "asymmetry": 0.75, "isotope": "33S", "quadrupole_coupling_size_MHz": 32.7, "highest_NQR_line_MHz": 17.8}, "S2": {"Vzz_1e21_V_per_m2": 19.2, "asymmetry": 0.74, "isotope": "33S", "quadrupole_coupling_size_MHz": 32.2, "highest_NQR_line_MHz": 17.5}, "S3": {"Vzz_1e21_V_per_m2": 19.9, "asymmetry": 0.85, "isotope": "33S", "quadrupole_coupling_size_MHz": 33.4, "highest_NQR_line_MHz": 18.6}, "S4": {"Vzz_1e21_V_per_m2": 20.7, "asymmetry": 0.82, "isotope": "33S", "quadrupole_coupling_size_MHz": 34.8, "highest_NQR_line_MHz": 19.2}, "S5": {"Vzz_1e21_V_per_m2": 19.2, "asymmetry": 0.75, "isotope": "33S", "quadrupole_coupling_size_MHz": 32.2, "highest_NQR_line_MHz": 17.5}, "S6": {"Vzz_1e21_V_per_m2": 19.1, "asymmetry": 0.66, "isotope": "33S", "quadrupole_coupling_size_MHz": 32.0, "highest_NQR_line_MHz": 17.1}}}, "structure": {"cell": {"a": 7.143, "b": 10.264, "c": 11.563, "alpha": 75.94, "beta": 81.53, "gamma": 88.87}, "sites": [["K", "2i", 0.2247, 0.3727, 0.4035], ["K", "2i", 0.2298, 0.5652, 0.0482], ["C", "2i", 0.0781, 0.2353, 0.0998], ["C", "2i", 0.1903, 0.0272, 0.0592], ["C", "2i", 0.2253, 0.027, 0.5206], ["C", "2i", 0.2599, 0.2396, 0.9164], ["C", "2i", 0.3266, 0.8146, 0.4825], ["C", "2i", 0.4056, 0.0252, 0.3381], ["O", "2i", 0.0563, 0.5906, 0.2891], ["O", "2i", 0.4793, 0.4132, 0.1694], ["N", "2i", 0.087, 0.098, 0.1301], ["N", "2i", 0.1626, 0.3059, 0.992], ["N", "2i", 0.2402, 0.8895, 0.5554], ["N", "2i", 0.2742, 0.1025, 0.9516], ["N", "2i", 0.3113, 0.0943, 0.412], ["N", "2i", 0.407, 0.8866, 0.3729], ["H", "2i", 0.0196, 0.0445, 0.2131], ["H", "2i", 0.0872, 0.682, 0.2891], ["H", "2i", 0.0748, 0.4044, 0.7261], ["H", "2i", 0.1759, 0.8385, 0.6397], ["H", "2i", 0.3503, 0.0519, 0.8934], ["H", "2i", 0.4301, 0.5397, 0.7996], ["H", "2i", 0.4802, 0.8342, 0.3156], ["H", "2i", 0.4943, 0.6832, 0.8074], ["S", "2i", 0.0433, 0.6865, 0.8004], ["S", "2i", 0.1036, 0.106, 0.6191], ["S", "2i", 0.2136, 0.8617, 0.1024], ["S", "2i", 0.3339, 0.6468, 0.5255], ["S", "2i", 0.3683, 0.3192, 0.7779], ["S", "2i", 0.4712, 0.8995, 0.7967]], "relaxed_in": "r²SCAN+rVV10", "starting_structure": "a measured one from the Crystallography Open Database"}, "ground_state": {"method": "r²SCAN+rVV10", "program": "dft", "energy_above_hull_meV_per_atom": 79, "magnetic_order": "none"}, "notes_on_the_results": {"notes": ["By Löwdin's projections, N1's p orbital along the axis of Vzz holds 1.50 electrons, and the two across it 1.25 each on average; N2's p orbital along the axis of Vzz holds 1.59 electrons, and the two across it 1.20 each on average; N5's p orbital along the axis of Vzz holds 1.60 electrons, and the two across it 1.19 each on average. These counts move charge from anions to cations, so they compare only between sites with like neighbours, and to about 0.03 electron. In our tests such counts followed large changes of a gradient, but not always those of about 10%.", "Where the asymmetry is near 1, Vzz's sign and axis say little."]}, "run_times": {"this_property": ["r²SCAN+rVV10 single point with electric field gradients (60 atoms, 54 k-points): 41 s on 16 vCPUs (AMD EPYC).", "r²SCAN+rVV10 single point (60 atoms, 54 k-points): 51 s on 16 vCPUs (AMD EPYC).", "Together these used 25 vCPU-minutes."]}}